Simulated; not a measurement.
{"formula": "Ba8Sr2Ca", "space_group": "C2/m", "property": "electric field gradients and quadrupole couplings", "method": {"name": "r²SCAN", "program": "dft", "known_error": "In our tests on 74 crystals, none a known magnet or with a U, 83 quadrupole couplings lay typically 10% from the measured ones, but small ones can be far off, and in four salts with nearly degenerate d orbitals Fe's Mössbauer splittings were mostly 1.6 to 3 times too large."}, "notes": ["The gradients are for atoms at rest. Vzz is the tensor's principal value of largest size. A coupling is the size of eQVzz/h, for the isotope's tabulated quadrupole moment Q (Stone, IAEA, INDC(NDS)-0833, 2021). A site's number counts its element's sites in the structure's order.", "The gradients are those of the magnetic state, whose order, uneven filling of the orbitals or slight distortion can give a site a gradient or an asymmetry that the structure's symmetry forbids. Where it makes a site's atoms differ, the largest is given. An NQR line leaves out the hyperfine field of that order, which would split it."], "caution": "Some of these results are doubtful; see the notes after them.", "values": {"sites": {"Ba1": {"Vzz_1e21_V_per_m2": 2.09, "asymmetry": 0.55, "isotope": "137Ba", "quadrupole_coupling_size_MHz": 11.9, "highest_NQR_line_MHz": 6.25}, "Ba2": {"Vzz_1e21_V_per_m2": 2.34, "asymmetry": 0.56, "isotope": "137Ba", "quadrupole_coupling_size_MHz": 13.4, "highest_NQR_line_MHz": 7.02}, "Ba3": {"Vzz_1e21_V_per_m2": -1.93, "asymmetry": 0.52, "isotope": "137Ba", "quadrupole_coupling_size_MHz": 11.0, "highest_NQR_line_MHz": 5.76}, "Ba4": {"Vzz_1e21_V_per_m2": -2.29, "asymmetry": 0.3, "isotope": "137Ba", "quadrupole_coupling_size_MHz": 13.1, "highest_NQR_line_MHz": 6.64}, "Sr": {"Vzz_1e21_V_per_m2": -0.76, "asymmetry": 0.67, "isotope": "87Sr", "quadrupole_coupling_size_MHz": 5.57, "highest_NQR_line_MHz": 0.895}, "Ca": {"Vzz_1e21_V_per_m2": -0.3, "asymmetry": 0.67, "isotope": "43Ca", "quadrupole_coupling_size_MHz": 0.297, "highest_NQR_line_MHz": 0.061}}}, "structure": {"cell": {"a": 23.318, "b": 7, "c": 8.351, "beta": 90.54}, "sites": [["Ba", "4i", 0.0903, 0, 0.4443], ["Ba", "4i", 0.1779, 0, 0.9077], ["Ba", "4i", 0.3594, 0, 0.8201], ["Ba", "4i", 0.4571, 0, 0.2644], ["Sr", "4i", 0.272, 0, 0.3654], ["Ca", "2a", 0, 0, 0]], "relaxed_in": "r²SCAN", "starting_structure": "a calculated one from the Alexandria database"}, "ground_state": {"method": "r²SCAN", "program": "dft", "energy_above_hull_meV_per_atom": 11, "magnetic_order": "antiferromagnetic"}, "notes_on_the_results": {"notes": ["At Sr and Ca, a coarser mesh of k-points may change the gradient by up to a quarter, or by 0.04 × 10²¹ V/m² where it is small.", "The remaining notes are on the crystal's structure and ground state.", "DFT often gives a metal weak moments that the real one lacks, so this one's may not be real.", "In its magnetic order, a distortion strains the crystal by up to 1.8% and shifts atoms by up to 0.03 Å, which is averaged out in the structure that is given."]}, "run_times": {"this_property": ["r²SCAN single point with electric field gradients, with its SCF unconverged, 4 runs (22 atoms, spin-polarised): from 20 min (80 k-points) to 98 min (180 k-points) on 16 vCPUs (AMD EPYC), summing to 3.4 h.", "r²SCAN single point with electric field gradients, 2 runs (22 atoms, spin-polarised): 38 min (80 k-points) and 64 min (180 k-points) on 32 vCPUs.", "Together these used 109 vCPU-hours."]}}